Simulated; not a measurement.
{"formula": "Ca4Bi6O13", "space_group": "Amm2", "property": "dielectric response", "method": {"name": "r²SCAN perturbation theory, at 0 K", "program": "dft", "known_error": "In our tests of r²SCAN on salts of Pb or Bi, without spin–orbit coupling, the static permittivity was typically 17% from the measured one and up to 68% (12 crystals), and no electronic permittivity under 10 was compared with a measurement."}, "notes": ["r²SCAN can greatly overstate the polar distortion of a salt of Pb or Bi, and the frequencies and the static permittivity may then be well off.", "The indices and the reflectance, at normal incidence, hold well below the gap and above the vibrations, and the polarisability is by Clausius and Mossotti's relation. A single permittivity is a mean over directions, and the single index and the reflectance follow from the mean electronic permittivity. The principal indices are listed lowest first, and the birefringence is their spread.", "Tensors have x along a and y in the plane of a and b, and a Born tensor is that of the atom at its site's listed position, with a row for each direction of the field. An element's sites are numbered in the structure's order.", "The listed frequencies are harmonic, at Γ and transverse, with each degenerate set given once. Stability away from Γ wasn't calculated.", "The static permittivity is for a cell that keeps its shape, so it leaves out any part from a piezoelectric strain.", "The remaining notes are on the crystal's structure and ground state.", "With spin–orbit coupling a gap in r²SCAN is usually too narrow, so it needn't be nearer the real one than the gap without."], "caution": "Some of these results are doubtful; see the notes after them.", "values": {"static_permittivity": 28.8, "electronic_permittivity": 4.99, "ionic_permittivity": 23.8, "refractive_index": 2.23, "principal_refractive_indices": [2.16, 2.163, 2.371], "birefringence": 0.211, "reflectance_below_the_gap": 0.146, "electronic_polarisability_Å3_per_formula_unit": 51.1, "static_permittivity_tensor": [[55.6, 0, 0], [0, 16.9, 0], [0, 0, 13.9]], "electronic_permittivity_tensor": [[5.62, 0, 0], [0, 4.66, 0], [0, 0, 4.68]], "born_charges_e": [{"site": "Ca", "mean": 2.51, "tensor": [[2.09, -0.04, 0], [-0.01, 2.9, 0.45], [0.02, 0.09, 2.54]]}, {"site": "Bi1", "mean": 3.36, "tensor": [[3.2, 0, -0.79], [0, 3.64, 0], [-0.52, 0, 3.24]]}, {"site": "Bi2", "mean": 3.78, "tensor": [[5.17, 0, 0], [0, 2.78, 0.04], [0, 0.3, 3.39]]}, {"site": "Bi3", "mean": 3.87, "tensor": [[5.48, 0, 0], [0, 2.72, -0.58], [0, -0.27, 3.4]]}, {"site": "O1", "mean": -2.93, "tensor": [[-5.62, 0, 0], [0, -1.25, 0], [0, 0, -1.92]]}, {"site": "O2", "mean": -2.22, "tensor": [[-1.97, 0, 0], [0, -2.69, -0.54], [0, -0.63, -2.0]]}, {"site": "O3", "mean": -2.19, "tensor": [[-1.95, 0, 0], [0, -2.77, -0.44], [0, -0.45, -1.85]]}, {"site": "O4", "mean": -2.65, "tensor": [[-3.45, -0.04, 0.08], [0.1, -2.15, 0.4], [0, 0.35, -2.35]]}, {"site": "O5", "mean": -2.43, "tensor": [[-2.2, -0.21, 0.38], [0.04, -2.28, 1.21], [0.1, 0.89, -2.81]]}], "infrared_active_frequencies_cm-1": [47, 55, 59, 66, 75, 85, 94, 97, 100, 111, 113, 113, 120, 140, 156, 173, 195, 195, 204, 205, 206, 214, 218, 235, 236, 243, 248, 274, 274, 294, 295, 304, 305, 320, 333, 333, 347, 354, 374, 396, 425, 441, 442, 462, 529, 540, 549, 556, 583, 588, 588, 669], "permittivity_that_each_adds": [6.67, 1.58, 3.82, 0.16, 0.09, 0.08, 0.29, 0.05, 0.31, 0.33, 0.05, 0.0, 1.11, 0.09, 0.18, 0.01, 2.55, 0.15, 0.11, 0.0, 1.1, 0.23, 0.23, 0.01, 0.44, 0.06, 0.09, 0.22, 0.26, 0.54, 0.14, 0.33, 0.06, 0.0, 0.04, 0.38, 0.06, 0.81, 0.08, 0.08, 0.2, 0.12, 0.0, 0.05, 0.25, 0.06, 0.0, 0.0, 0.1, 0.04, 0.02, 0.17], "other_optical_frequencies_cm-1": [44, 61, 109, 126, 168, 208, 249, 273, 282, 306, 315, 347, 398, 508], "highest_polar_longitudinal_frequency_cm-1": 714}, "structure": {"cell": {"a": 7.229, "b": 17.473, "c": 5.935}, "sites": [["Ca", "8f", 0.2469, 0.2147, 0], ["Bi", "4c", 0.2723, 0, 0.0707], ["Bi", "4d", 0, 0.1118, 0.5495], ["Bi", "4e", 0.5, 0.1136, 0.558], ["O", "2a", 0, 0, 0.168], ["O", "4d", 0, 0.217, 0.7156], ["O", "4e", 0.5, 0.2203, 0.706], ["O", "8f", 0.2433, 0.1536, 0.3559], ["O", "8f", 0.267, 0.0895, 0.8401]], "relaxed_in": "r²SCAN", "starting_structure": "a calculated one from the Materials Project"}, "ground_state": {"method": "r²SCAN", "program": "dft", "energy_above_hull_meV_per_atom": 4, "magnetic_order": "none"}, "notes_on_the_results": {"notes": ["The k-mesh may be coarse for the vibrations. It wasn't refined further, since a small error in their forces would change the static permittivity by under 4%.", "Of the 23.8 that the ions add to the mean permittivity, 6.67 comes from the vibration at 47 cm⁻¹ (kinetic energy 95% Bi), 3.82 from that at 59 cm⁻¹ (79% Bi and 18% O) and 2.55 from that at 195 cm⁻¹ (50% O and 45% Ca). The polar vibrations' mean frequency, weighted by what each adds and taken over inverse squares, is 68 cm⁻¹.", "The lowest optical vibration's kinetic energy is 97% Bi, and the highest one's 96% O.", "The remaining notes are on the crystal's structure and ground state.", "The crystal's relaxation began in space group Pm with 23 atoms in the primitive cell, and ended within 0.03 Å of the higher symmetry of space group Amm2.", "Without spin–orbit coupling, a wide gap in r²SCAN of an oxide of Bi is typically within about 10% of the measured edge of absorption."]}, "run_times": {"this_property": ["r²SCAN DFPT Γ-point phonons, permittivity and Born charges with their ground state (23 atoms, 54 k-points, further k-points of its own for the field's response): 3.6 min on 16 vCPUs (AMD EPYC)."]}}